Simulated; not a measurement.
{"formula": "CsRb2CdBr5", "space_group": "I4/mcm", "property": "relaxed structure and formation energy", "method": {"name": "r²SCAN+rVV10", "program": "dft"}, "notes": ["A learned potential took the relaxation's first steps, and DFT finished it. No distortion of lower symmetry was looked for, except any that an order of spins or orbitals brings, so the crystal may be unstable against one.", "The hull is built from a list of measured and predicted phases of these elements, in the same method. Most of those were relaxed by a learned potential and then loosely by DFT, which in a few left the potential's cell as it was.", "A label such as Br1 counts that element's sites, in the structure's order.", "The formation energy is relative to bcc Cs, bcc Rb, hcp Cd and solid Br₂.", "Our list of phases has no other structure of this formula, so none was compared.", "The gap of a halide in r²SCAN+rVV10 is typically 25 to 35% too narrow, by our tests."], "structure": {"cell": {"a": 9.138, "c": 15.569}, "sites": [["Cs", "4a", 0, 0, 0.25], ["Rb", "8h", 0.1538, 0.6538, 0], ["Cd", "4b", 0, 0.5, 0.25], ["Br", "4c", 0, 0, 0], ["Br", "16l", 0.1552, 0.6552, 0.355]], "relaxed_in": "r²SCAN+rVV10", "before_relaxation": {"source": "a calculated one from the Alexandria database", "space_group": "I4/mcm", "cell": {"a": 9.533, "c": 15.972}, "sites": [["Cs", "4a", 0, 0, 0.25], ["Rb", "8h", 0.1612, 0.6612, 0], ["Cd", "4b", 0, 0.5, 0.25], ["Br", "4c", 0, 0, 0], ["Br", "16l", 0.1499, 0.6499, 0.3545]]}}, "values": {"formation_energy_eV_per_atom": -1.707, "energy_above_hull_meV_per_atom": 12, "cohesive_energy_eV_per_atom": 2.95, "band_gap_eV": 3.44, "gap_is_direct": false, "least_direct_gap_eV": 3.56, "density_g_per_cm3": 4.17, "volume_Å3_per_atom": 36.11, "magnetic_order": "none", "dimensions_of_bonding": 3, "is_polar": false, "nearest_neighbours_Å": {"Cd–Br": 2.59, "Rb–Br": 3.34, "Cs–Br": 3.82}, "neighbours": {"Cs": "10 Br (8 at 3.82 and 2 at 3.89 Å)", "Rb": "8 Br (2 at 3.34, 2 at 3.46 and 4 at 3.61 Å)", "Cd": "4 Br at 2.59 Å [CdBr₄ tetrahedron, angles 102 to 114°]", "Br1": "4 Rb at 3.46 Å and 2 Cs at 3.89 Å", "Br2": "1 Cd at 2.59 Å, 3 Rb (1 at 3.34 and 2 at 3.61 Å) and 2 Cs at 3.82 Å"}, "shortest_distances_of_other_pairs_Å": {"Rb–Rb": 3.97}, "lowest_mixture_of_other_formulas": [{"formula": "Rb4CdBr6", "space_group": "R-3c", "share_of_atoms": 0.611, "formation_energy_eV_per_atom": -1.758, "structure_is_from": "the Materials Project"}, {"formula": "CsCdBr3", "space_group": "P6_3/mmc", "share_of_atoms": 0.278, "formation_energy_eV_per_atom": -1.498, "structure_is_from": "the Materials Project"}, {"formula": "CsBr", "space_group": "Pm-3m", "share_of_atoms": 0.111, "formation_energy_eV_per_atom": -2.06, "structure_is_from": "the Materials Project"}], "energy_above_that_mixture_meV_per_atom": 12}, "notes_on_the_results": {"notes": ["No moments survive from a start with parallel spins.", "The band gap is indirect, from the zone-boundary point k = (0, 0, 1) to Γ. The least direct gap lies at Γ. Here k is in the reciprocal axes of the conventional cell."], "on_the_method": {"known_error": "On compounds with a large volume per atom in our tests, it missed measured formation enthalpies by 0.06 eV per atom and volumes by 1.7% on average. Its competing phases and elements may have used any of our builds. Put on one zero, their energies agreed within 0.13 meV per atom in nine of ten, but about one magnetic run in fifty ended in another state."}}, "run_times": {"relaxation_and_ground_state": ["The learned potential PET-MAD, first guess at the structure, which DFT may not use (18 atoms): 12 s on 4 vCPUs (Intel Xeon).", "r²SCAN+rVV10 single point (18 atoms, 16 k-points, spin-polarised): 34 s on 4 vCPUs (Intel Xeon).", "r²SCAN+rVV10 relaxation, 2 runs (18 atoms): 15 s (16 k-points, 6 steps) and 15 s (75 k-points, 2 steps) on 16 vCPUs (Intel Xeon).", "r²SCAN+rVV10 single point with band energies, 2 runs (18 atoms, 16 k-points): 12 s (bands at 12 k-points) and 14 s (bands at 37 k-points) on 16 vCPUs (Intel Xeon).", "r²SCAN+rVV10 single point with band energies (18 atoms, 16 k-points, bands at 6 k-points): 29 s on 4 vCPUs (Intel Xeon).", "Together these used 20 vCPU-minutes."]}}